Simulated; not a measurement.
{"formula": "Fe5Ir3", "space_group": "Cmmm", "property": "magnetic ground state among collinear orders", "method": {"name": "r²SCAN", "program": "dft", "known_error": "On metals of V to Ni other than oxides and halides in our tests, it told rightly whether a magnet has a net moment or is an antiferromagnet in 82 of 96, made strong magnets' net moments 14% too large on average, and gave moments to 13 of 22 that have no magnetic order. Its competing phases and elements may have used one too. Put on one zero, their energies agreed within 0.13 meV per atom in nine of ten, but about one magnetic run in fifty ended in another state."}, "notes": ["The moments are spins alone, and a site's is that within a sphere whose radius is about 0.4 of its atom's shortest bond.", "A label such as Fe1 counts that element's sites, in the structure's order.", "The values with spin–orbit coupling rest on a further run, with no atom moved and the spins started along c. All the others leave it out.", "Moments that are too large can reverse the polarisation's sign, as they do in iron.", "r²SCAN puts the magnetic metals Cr, Fe and Co too low in energy beside many of their compounds, so one that has been made can seem unstable, most of all where that element is among its competing phases.", "In our tests r²SCAN made most magnetic metals' net moments too large, a few by over half. A weak moment can be several times too large, and even a large one may not be real.", "The magnetic orders were compared without spin–orbit coupling, which is strong on Ir, and can change which is lowest."], "caution": "Some of these results are doubtful; see the notes after them.", "structure": {"cell": {"a": 5.947, "b": 8.428, "c": 4.215}, "sites": [["Fe", "2a", 0, 0, 0], ["Fe", "4e", 0.25, 0.25, 0], ["Fe", "4h", 0.2424, 0, 0.5], ["Ir", "2b", 0.5, 0, 0], ["Ir", "4j", 0, 0.251, 0.5]], "relaxed_in": "r²SCAN", "starting_structure": "a calculated one from the Alexandria database"}, "values": {"magnetic_order": "ferromagnetic", "kind_of_order_is_decided_in_this_method": true, "net_moment_μB_per_formula_unit": 18.48, "magnetisation_T": 2.04, "site_moments_μB": {"Fe1": 2.95, "Fe2": 3.28, "Fe3": 3.28, "Ir1": 0.98, "Ir2": 0.94}, "spin_polarisation_at_fermi_level_percent": -37, "with_spin_orbit": {"sizes_of_spin_moments_μB": {"Fe": {"from": 2.97, "to": 3.29}, "Ir": 0.94}, "net_spin_moment_μB_per_formula_unit": 18.51}, "without_it_on_the_same_k_points": {"sizes_of_spin_moments_μB": {"Fe": {"from": 2.97, "to": 3.31}, "Ir": 0.97}, "net_spin_moment_μB_per_formula_unit": 18.68}, "list_of_orders": [{"order": "parallel spins", "energy_meV_per_magnetic_atom": 0}, {"order": "spins opposed in half of the Fe1–Fe3 pairs at 2.55 Å, half of the Fe1–Fe2 pairs at 2.58 Å and all of the Fe2–Fe2 pairs at 2.97 Å", "energy_meV_per_magnetic_atom": 129}, {"order": "spins opposed in none of the Fe1–Fe3 pairs at 2.55 Å, half of the Fe1–Fe2 pairs at 2.58 Å and all of the Fe2–Fe2 pairs at 2.97 Å", "energy_meV_per_magnetic_atom": 141}, {"order": "spins opposed in all of the Fe1–Fe3 pairs at 2.55 Å, half of the Fe1–Fe2 pairs at 2.58 Å and none of the Fe2–Fe2 pairs at 2.97 Å", "energy_meV_per_magnetic_atom": 257}]}, "ground_state": {"method": "r²SCAN", "program": "dft", "energy_above_hull_meV_per_atom": 11}, "notes_on_the_results": {"notes": ["By their coarse meshes of k-points, the list's energies can be several meV off.", "The polarisation is averaged over about 0.1 eV, and is negative since it favours the minority spin.", "The crystal's relaxation moved far from the starting structure.", "This is the lowest state found from 25 collinear starts. The list's distances and energies, per Fe, are from rougher runs with fewer k-points, on the structure relaxed from parallel spins. With the two compared states relaxed and with the full k-points, the best other state lies 115 meV per Fe higher. The list leaves out further states, from +151 up."]}}